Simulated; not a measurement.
{"formula": "Cs3NaMo2S8", "space_group": "P-3m1", "property": "spin–orbit splittings at the band edges", "method": {"name": "r²SCAN with spin–orbit coupling", "program": "dft", "known_error": "In our tests on 11 semiconductors with no atom heavier than tellurium, r²SCAN's split-off energies were typically 5% under the measured ones (in Carrier and Wei, arXiv:cond-mat/0403409), while its gaps are usually too narrow, and its spin splittings have had only one test against measurement (Sakano et al., arXiv:1205.3005)."}, "notes": ["The bands, and so the gap, were made self-consistent with spin–orbit coupling, with no atom moved.", "The crystal has an inversion, which with time reversal keeps every level twofold, so no band's spins are split.", "The remaining notes are on the crystal's structure and ground state.", "The gap in r²SCAN+rVV10 is typically 20 to 30% too narrow, by our tests."], "structure": {"cell": {"a": 7.203, "c": 9.654}, "sites": [["Cs", "1a", 0, 0, 0], ["Cs", "2d", "1/3", "2/3", 0.3586], ["Na", "1b", 0, 0, 0.5], ["Mo", "2d", "1/3", "2/3", 0.7743], ["S", "2d", "1/3", "2/3", 0.9978], ["S", "6i", 0.1686, 0.8314, 0.6949]], "relaxed_in": "r²SCAN+rVV10", "starting_structure": "a calculated one from the Alexandria database"}, "values": {"r²SCAN_gap_without_the_coupling_eV": 1.9, "r²SCAN_gap_with_the_coupling_eV": 1.9, "valence_top_at": "Γ", "conduction_bottom_at": "M", "valence_spin_splitting_meV": 0, "valence_spin_splitting_coefficient_α_eV_Å": 0, "conduction_spin_splitting_meV": 0, "conduction_spin_splitting_coefficient_α_eV_Å": 0}, "ground_state": {"method": "r²SCAN+rVV10", "program": "dft", "energy_above_hull_meV_per_atom": 26, "magnetic_order": "none"}, "notes_on_the_results": {"notes": ["Without the coupling, neither edge is a threefold level that lies clear of the other bands, so no split-off energy is given."]}, "run_times": {"this_property": ["r²SCAN single point, 2 runs (14 atoms): 6 s (36 k-points) and 13 s (100 k-points) on 4 vCPUs (Intel Xeon).", "r²SCAN single point with band energies, 2 runs (14 atoms, 36 k-points): 11 s (bands at 25 k-points) and 15 s (bands at 8 k-points) on 4 vCPUs (Intel Xeon).", "r²SCAN+SOC single point with band energies (14 atoms, 36 k-points, with a search for the band edges over many further k-points): 17 s on 16 vCPUs (Intel Xeon).", "Together these used 7.5 vCPU-minutes."]}}